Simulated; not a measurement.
{"formula": "Cs2CdCl4", "space_group": "I4/mmm", "property": "Bader charges", "method": {"name": "r²SCAN+rVV10, with Bader's analysis of the density", "program": "our DFT code", "known_error": "In our tests on over 100 crystals, our DFT code's and VASP's mean charges of an element differed by 0.01 e in the median, and by about 0.3 e at most, in perchlorates, where our DFT code's match a calculation with all the electrons."}, "notes": ["A Bader charge is not an oxidation state: in a salt it's usually smaller, and in an alloy it also counts how the atoms share the space.", "Our own script averages the atoms' charges, and gives any maximum of the density on a bond between two like atoms of a non-metal or metalloid to those atoms.", "The remaining notes are on the crystal's structure and ground state.", "The gap of a halide in r²SCAN+rVV10 is typically 25 to 35% too narrow, by our tests."], "caution": "The crystal's structure or ground state is in some doubt; see the notes after the results.", "values": {"mean_charges_e": {"Cs": 0.87, "Cd": 1.22, "Cl": -0.74}, "mean_basin_volumes_Å3": {"Cs": 38.3, "Cd": 15.3, "Cl": 32.5}}, "structure": {"cell": {"a": 5.232, "c": 16.853}, "sites": [["Cs", "4e", 0, 0, 0.358], ["Cd", "2a", 0, 0, 0], ["Cl", "4c", 0, 0.5, 0], ["Cl", "4e", 0, 0, 0.1545]], "relaxed_in": "r²SCAN+rVV10", "starting_structure": "a measured one from the Crystallography Open Database"}, "ground_state": {"method": "r²SCAN+rVV10", "program": "our DFT code", "energy_above_hull_meV_per_atom": 0, "magnetic_order": "none"}, "notes_on_the_results": {"notes": ["The basins leave out 4% of the cell, where the density is under 0.001 electrons per bohr³.", "The remaining notes are on the crystal's structure and ground state.", "Learned potentials relaxed some other structures of this formula and put them higher, and DFT didn't calculate them, so one may still be lower."]}, "run_times": {"this_property": ["Our DFT code, r²SCAN+rVV10 single point with Bader charges (7 atoms, 147 k-points): 11 s on 4 vCPUs (AMD EPYC)."]}}